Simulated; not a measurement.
{"formula": "Ti2NiRh2CuAl2", "space_group": "P-4m2", "property": "Bader charges", "method": {"name": "r²SCAN, with Bader's analysis of the density", "program": "our DFT code", "known_error": "In our tests on over 100 crystals, our DFT code's and VASP's mean charges of an element differed by 0.01 e in the median, and by about 0.3 e at most, in perchlorates, where our DFT code's match a calculation with all the electrons."}, "notes": ["A Bader charge is not an oxidation state: in a salt it's usually smaller, and in an alloy it also counts how the atoms share the space.", "Our own script averages the atoms' charges, and gives any maximum of the density on a bond between two like atoms of a non-metal or metalloid to those atoms.", "Electrons between the atoms, as in an electride, count as an atom's unless the density has a maximum there."], "caution": "The crystal's structure or ground state is in some doubt; see the notes after the results.", "values": {"mean_charges_e": {"Ti": 1.46, "Ni": -0.91, "Rh": -2.25, "Cu": -0.8, "Al": 1.64}, "mean_basin_volumes_Å3": {"Ti": 9.4, "Ni": 15.3, "Rh": 22.9, "Cu": 15.0, "Al": 7.1}}, "structure": {"cell": {"a": 4.251, "c": 6.027}, "sites": [["Ti", "2g", 0, 0.5, 0.2469], ["Ni", "1a", 0, 0, 0], ["Rh", "1b", 0.5, 0.5, 0], ["Rh", "1d", 0, 0, 0.5], ["Cu", "1c", 0.5, 0.5, 0.5], ["Al", "2g", 0, 0.5, 0.7506]], "relaxed_in": "r²SCAN", "starting_structure": "a calculated one from the Open Quantum Materials Database"}, "ground_state": {"method": "r²SCAN", "program": "our DFT code", "energy_above_hull_meV_per_atom": 45, "magnetic_order": "antiferromagnetic"}, "notes_on_the_results": {"notes": ["The remaining notes are on the crystal's structure and ground state.", "Only some starts reach its moments, and DFT often gives such a metal moments that the real one lacks, so this one's may not be real."]}, "run_times": {"this_property": ["Our DFT code, r²SCAN single point with Bader charges (16 atoms, 384 k-points, spin-polarised): 75 s on 16 vCPUs (AMD EPYC)."]}}